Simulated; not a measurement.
{"formula": "BeGeP2", "space_group": "I-42d", "property": "point defect", "of": {"defect": "O on P's site"}, "method": {"name": "HSE06 supercell at one k-point, with the atoms held where r²SCAN left them after a search in PBEsol, and corrected for its size", "program": "VASP 6.6.1, with our DFT code for the band gap and the permittivities, our DFT code for the step to the valence-band top, and pydefect 0.10.1 for the correction", "known_error": "Twenty donors' levels were 0.13 eV from measured ones on average, but the eight deeper than 0.1 eV were 0.3 off and the worst 1.2. Any check of this hybrid's levels against measurement, here or in the notes, used r²SCAN's step from the supercell's highest filled level to the valence-band top. None was repeated with the hybrid's own step, which is used here. That step is calculated in our DFT code, and is taken to be the same in VASP."}, "notes": ["Charges from +1 to −1 were calculated, in a supercell of 48 atoms whose images lie 9.7 Å apart. There, at one mean-value k-point, away from Γ, VASP relaxed nine defect structures with PBEsol, and then, with r²SCAN, the best at each charge that the defect held. A relaxation stops, often at its first step in the second functional, once it is predicted to gain under 4 meV more in the first or 8 meV in the second, and that gain is counted. One that runs out of steps may have up to 50 meV left. The size correction (after Kumagai and Oba) uses a static permittivity of 10.6 to 10.9 by axis.", "Only the nearest neighbours are listed, so longer bonds may be left out.", "The remaining notes are on the crystal's structure and ground state.", "The gap in r²SCAN is typically 20 to 30% too narrow, by our tests."], "structure": {"cell": {"a": 5.185, "c": 10.399}, "sites": [["Be", "4a", 0, 0, 0], ["Ge", "4b", 0, 0, 0.5], ["P", "8d", 0.2245, 0.25, 0.125]], "relaxed_in": "r²SCAN", "starting_structure": "a calculated one from the Materials Project"}, "values": {"host_band_gap_eV": 1.62, "stable_charges": [1, 0, -1], "transition_levels": [{"charges": "+1/0", "above_valence_band_eV": 0.32, "below_conduction_band_eV": 1.3}, {"charges": "0/-1", "above_valence_band_eV": 1.03, "below_conduction_band_eV": 0.59}]}, "ground_state": {"method": "r²SCAN", "program": "our DFT code", "energy_above_hull_meV_per_atom": 0, "magnetic_order": "none"}, "notes_on_the_results": {"notes": ["VASP then ran HSE06 on three of the defect's structures and on the perfect cell, with the atoms held. Those are the states that were stable in r²SCAN or might become so, and the hybrid hasn't tested any other charge. The valence-band top is the perfect cell's highest level, moved by HSE06's own step from its k-point to the true top, and the gap of 1.6 eV is HSE06's by our DFT code. The step from the perfect cell's highest filled level to the valence-band top is 0.63 eV, by two HSE06 runs in our DFT code on r²SCAN's structures: the perfect supercell at its one k-point, and the crystal's own cell on a k-mesh. Having only one k-point shifts that level, usually downwards through the exact exchange, and counting the step from it cancels that error.", "As the Fermi level rises through the gap, the defect's charge goes from +1 to 0, then −1. (+1/0) lies 0.32 eV above the valence-band top and 1.30 eV below the conduction-band bottom. (0/−1) lies 1.03 eV above the valence-band top and 0.59 eV below the conduction-band bottom.", "Counting from the valence-band top, the study from r²SCAN's energies, in the same gap, has (+1/0) at 0.32 eV; (0/−1) at 1.05 eV.", "At a charge of +1, it has 2 Be at 1.79 Å and 2 Ge at 2.23 Å, where P had 2 Be at 2.17 Å and 2 Ge at 2.33 Å. At a charge of 0, with one unpaired electron and 55% of the atoms' spin on one Ge, it has 2 Be at 1.69 Å and 1 Ge at 1.95 Å, where P had 2 Be at 2.17 Å and 2 Ge at 2.33 Å (of which 1 Ge is now 2.90 Å away), and lies 0.5 Å off the site. At a charge of −1, it has 2 Be at 1.68 Å and 1 Ge at 1.93 Å, where P had 2 Be at 2.17 Å and 2 Ge at 2.33 Å (of which 1 Ge is now 2.87 Å away), and lies 0.7 Å off the site."]}, "run_times": {"this_property": ["Our DFT code, r²SCAN single point (8 atoms, 75 k-points): 6 s on 4 vCPUs (AMD EPYC).", "Our DFT code, HSE06 single point with band energies (8 atoms, 147 k-points, bands at 1 k-point): 7.2 min on 16 vCPUs (AMD EPYC).", "Our DFT code, r²SCAN single point with band energies (8 atoms, 147 k-points, bands at 4 k-points): 7 s on 4 vCPUs (AMD EPYC).", "Our DFT code, r²SCAN DFPT Γ-point phonons, permittivity and Born charges with their ground state (8 atoms, 147 k-points, further k-points of its own for the field's response): 70 s on 4 vCPUs (Intel Xeon Platinum 8488C).", "pydefect, finite-size charge corrections, 10 runs: 2 to 3 s each on 4 vCPUs (AMD EPYC), summing to 25 s.", "Our DFT code, HSE06 single point of the perfect supercell for the step to the valence-band top (48 atoms, 1 k-point): 13 s on 16 vCPUs (Intel Xeon).", "Our DFT code, HSE06 single point with band edges for the step to the valence-band top (8 atoms, 180 k-points): 16 s on 16 vCPUs (Intel Xeon).", "Its runs, timed or not, include those on the perfect crystal, and the semilocal search for the defect's structures."]}}